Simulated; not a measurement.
{"subject": "Segregation of Ni to the coincidence interface of Rh(111) with Ta-terminated WC-type TaN(0001)", "series": ["Guests at the coincidence interface of Rh(111) with Ta-terminated WC-type TaN(0001), in which the guest changes", "Ni at the interfaces of Rh (fcc), in which the other material or the faces that meet changes"], "method": "Plane-wave PAW r²SCAN, at a cutoff of 510 eV, with no spin–orbit coupling, zero-point energy or entropy. The periodic cell has 187 sites and one guest for every 1.00 nm² of the interface, 10.7 Å from its images. Its size is fixed, and its second interface, whose atoms are held, is 13.3 Å away across the Rh. The learned potential PET-MAD proposed forms at the interface from 27 starts. r²SCAN relaxed 7 of those forms, mostly the likeliest to be lowest. The perfect crystal, in a cell of 108 sites, was searched likewise. The starts had the guest both on sites and in holes, and an atom that it replaces goes to the perfect crystal. A guest beside a vacancy wasn't tried, and a large one may lie lower there. Nor was it tried on the sites of the TaN or inside that, where it may lie lower. Relaxations ran to 0.015 eV/Å, looser than the program's default, on 4 k-points with a Gaussian smearing of 0.25 eV. Each energy is a single point on 25 k-points, at a smearing of 0.15 eV, with a search for lower electronic states, extrapolated to no smearing. In those the program solves a few k-points and interpolates to the rest, which isn't its default, and the search's trials take a coarser mesh. The other cells' meshes are about as dense. The other methods are such single points on r²SCAN's lowest structures, scaled to their own volume of Rh: PBEsol (480 eV, lengths × 0.9943) and RPBE (480 eV, lengths × 1.0142). Neighbours are an element's atoms up to 1.25 times as far as its nearest. A segregation energy is a form's energy less that of the guest's lowest form in the perfect crystal, so a negative one means that the interface binds it. Whether the guest would dissolve or precipitate isn't tested.", "known_errors": "In our tests on 6 cases at interfaces, twice the area moved the lowest segregation energy by 0.04 eV on average (8% of the mean size, and at most 0.11 eV), and the change in the work of separation by 0.07 eV on average (8% of the mean size, and at most 0.18 eV). Harder searches on other potentials found a form over 0.05 eV lower, in the bulk or at the interface, in none of 20 random cases, and on the faces in 4 of 20. None of those tests had a compound wire or SiO2. ", "lab_check": "Too few measurements could be compared to pass or fail our segregation energies at interfaces. Against the only one, a loosely measured enthalpy at Al's interface with Al₂O₃, r²SCAN bound the guest too weakly, by 57% of the measured size.", "clean_interface": {"method": "r²SCAN", "surface_cells_of_wire_and_partner": [16, 13], "angle_between_their_shortest_lattice_vectors_deg": 13.9, "wire_strain_percent": 0, "partner_principal_strains_percent": [1.5, 1.5], "wire_thickness_A": 13.3, "partner_thickness_A": 10.9, "wire_atoms_in_a_full_layer": 16, "wire_atoms_added_at_the_interface": 0, "wires_outer_layers": [{"atoms": 16, "spacing_from_the_partners_first_layer_A": 2.23}], "pairs_across_the_interface": {"Rh-N": {"shortest_A": 3.6}, "Rh-Ta": {"shortest_A": 2.46, "within_3.74_A": {"pairs_per_nm2": 54.0, "mean_A": 2.97}}}, "work_of_separation_J_m2": 5.8, "work_of_parting_one_layer_within_the_wire_J_m2": 3.48, "found_by": "learned potentials' searches over translations and the number of the wire's atoms, with the lowest forms relaxed in r²SCAN. The orientation and termination were chosen, and the interface was kept sharp."}, "in_the_perfect_crystal": [{"form": "in place of Rh", "r²SCAN": {"site_without_the_guest": {"neighbours": "12 Rh at a mean 2.69 Å", "Voronoi_volume_A3": 13.7}, "guest_to_neighbours_A": {"Rh": [2.67, 2.67, 2.67, 2.67, 2.67, 2.67, 2.67, 2.67, 2.67, 2.67, 2.67, 2.67]}, "guest_Voronoi_volume_A3": 13.4, "largest_move_of_the_host_A": 0.02, "guest_Bader_charge_e": 0.26, "guest_Hirshfeld_moment_muB": 0.87}, "PBEsol": {"guest_Hirshfeld_moment_muB": 0.0}, "RPBE": {"guest_Hirshfeld_moment_muB": 0.0}}], "at_the_interface": [{"form": "in place of Rh, 1.3 Å from the plane", "such_places_per_nm2": 3.0, "r²SCAN": {"site_without_the_guest": {"neighbours": "1 Ta at a mean 2.46 Å and 9 Rh at a mean 2.67 Å", "Voronoi_volume_A3": 14.2}, "guest_to_neighbours_A": {"Ta": [2.45], "Rh": [2.54, 2.54, 2.58, 2.62, 2.63, 2.64, 2.64, 2.65, 2.69]}, "guest_Voronoi_volume_A3": 13.4, "largest_move_of_the_host_A": 0.14, "guest_Bader_charge_e": -0.06, "guest_Hirshfeld_moment_muB": 0.0, "segregation_energy_eV": -0.19}, "PBEsol": {"guest_Hirshfeld_moment_muB": 0.0}, "RPBE": {"guest_Hirshfeld_moment_muB": 0.0}}, {"form": "in place of Rh, 3.4 Å from the plane (the tightest site)", "such_places_per_nm2": 3.0, "r²SCAN": {"site_without_the_guest": {"neighbours": "12 Rh at a mean 2.69 Å", "Voronoi_volume_A3": 13.7}, "guest_to_neighbours_A": {"Rh": [2.58, 2.6, 2.63, 2.64, 2.65, 2.66, 2.66, 2.68, 2.7, 2.71, 2.74, 2.75]}, "guest_Voronoi_volume_A3": 13.4, "largest_move_of_the_host_A": 0.05, "guest_Bader_charge_e": 0.23, "guest_Hirshfeld_moment_muB": 0.7, "segregation_energy_eV": -0.12}}, {"form": "in place of Rh, 3.4 Å from the plane", "such_places_per_nm2": 3.0, "r²SCAN": {"site_without_the_guest": {"neighbours": "12 Rh at a mean 2.71 Å", "Voronoi_volume_A3": 14.0}, "guest_to_neighbours_A": {"Rh": [2.62, 2.62, 2.65, 2.66, 2.66, 2.66, 2.67, 2.68, 2.69, 2.72, 2.77, 2.85]}, "guest_Voronoi_volume_A3": 13.7, "largest_move_of_the_host_A": 0.06, "guest_Bader_charge_e": 0.25, "guest_Hirshfeld_moment_muB": 0.82, "segregation_energy_eV": -0.07}}, {"form": "in place of Rh, 3.4 Å from the plane", "such_places_per_nm2": 1.0, "r²SCAN": {"site_without_the_guest": {"neighbours": "12 Rh at a mean 2.70 Å", "Voronoi_volume_A3": 13.9}, "guest_to_neighbours_A": {"Rh": [2.65, 2.65, 2.65, 2.66, 2.66, 2.66, 2.66, 2.66, 2.66, 2.74, 2.74, 2.74]}, "guest_Voronoi_volume_A3": 13.6, "largest_move_of_the_host_A": 0.03, "guest_Bader_charge_e": 0.25, "guest_Hirshfeld_moment_muB": 0.78, "segregation_energy_eV": -0.07}}, {"form": "in place of Rh, 3.4 Å from the plane", "such_places_per_nm2": 3.0, "r²SCAN": {"site_without_the_guest": {"neighbours": "12 Rh at a mean 2.70 Å", "Voronoi_volume_A3": 13.9}, "guest_to_neighbours_A": {"Rh": [2.58, 2.61, 2.63, 2.64, 2.65, 2.66, 2.68, 2.69, 2.71, 2.72, 2.75, 2.84]}, "guest_Voronoi_volume_A3": 13.5, "largest_move_of_the_host_A": 0.1, "guest_Bader_charge_e": 0.24, "guest_Hirshfeld_moment_muB": 0.77, "segregation_energy_eV": -0.05}}, {"form": "in place of Rh, 3.4 Å from the plane", "such_places_per_nm2": 3.0, "r²SCAN": {"site_without_the_guest": {"neighbours": "12 Rh at a mean 2.71 Å", "Voronoi_volume_A3": 14.0}, "guest_to_neighbours_A": {"Rh": [2.64, 2.65, 2.65, 2.66, 2.66, 2.66, 2.69, 2.69, 2.72, 2.73, 2.73, 2.78]}, "guest_Voronoi_volume_A3": 13.7, "largest_move_of_the_host_A": 0.04, "guest_Bader_charge_e": 0.24, "guest_Hirshfeld_moment_muB": 0.79, "segregation_energy_eV": -0.04}}, {"form": "in place of Rh, 1.1 Å from the plane (the roomiest site)", "such_places_per_nm2": 3.0, "r²SCAN": {"site_without_the_guest": {"neighbours": "2 Ta at a mean 2.77 Å and 9 Rh at a mean 2.71 Å", "Voronoi_volume_A3": 14.5}, "guest_to_neighbours_A": {"Ta": [2.5], "Rh": [2.54, 2.59, 2.6, 2.63, 2.69, 2.7, 2.72, 2.72, 2.82]}, "guest_Voronoi_volume_A3": 14.0, "largest_move_of_the_host_A": 0.14, "guest_Bader_charge_e": -0.06, "guest_Hirshfeld_moment_muB": 0.0, "segregation_energy_eV": 0.02}}], "lowest_form": {"segregation_energy_eV": {"r²SCAN": -0.19, "PBEsol": -0.29, "RPBE": -0.19}, "agreement": "The methods agree on the sign. In r²SCAN, PBEsol and RPBE the interface binds the guest. They span 0.10 eV, or 34% of the largest."}, "cohesion": {"method": "The cell is parted between its two materials by 13 Å of vacuum, with a dipole correction, and relaxed. The change in the work of separation is the guest's energy on the faces less that in its lowest form at the interface (Rice and Wang's measure), so a positive one strengthens it and a negative one embrittles it. This is ideal brittle parting, with no plasticity, and it matters only as far as the guest gathers there. r²SCAN relaxed 5 of the potential's forms on the faces. The two materials stay joined at the cell's second interface.", "lab_check": "This sort missed its lab check, of the sign of a guest's effect on adhesion. With the guest in the lowest form that counted on either face, r²SCAN (in some cases r²SCAN+rVV10) had the right sign in 12 of 13 cases where it lowers a measured adhesion, and in 6 of 11 where it raises one (3 of 11 before we found values on oxides' faces unsound, and stopped counting them). With the guest kept on the wire's face those were 9 of 13 and 9 of 11. Most of the measurements are loose, and a bare face can be far more reactive than a real one.", "doubts": ["Some of these results are doubtful; see the notes after them."], "with_the_guest_on_the_face_of_the_wire": {"form": "in place of Rh, 2.1 Å beneath the outermost plane of the face of Rh", "r²SCAN": {"site_without_the_guest": {"neighbours": "12 Rh at a mean 2.68 Å", "Voronoi_volume_A3": 13.6}, "guest_to_neighbours_A": {"Rh": [2.59, 2.59, 2.6, 2.67, 2.67, 2.67, 2.68, 2.68, 2.68, 2.68, 2.68, 2.68]}, "guest_Voronoi_volume_A3": 13.2, "largest_move_of_the_host_A": 0.05, "guest_Bader_charge_e": 0.34, "guest_Hirshfeld_moment_muB": 1.01, "change_in_work_function_eV": -0.01, "segregation_energy_eV": -0.21}, "PBEsol": {"guest_Hirshfeld_moment_muB": 0.0}, "RPBE": {"guest_Hirshfeld_moment_muB": 0.6}, "change_in_work_of_separation_eV_per_guest": {"r²SCAN": -0.01, "PBEsol": 0.21, "RPBE": 0.09}}, "with_the_guest_on_the_face_of_the_other_material": {"form": "added, 1.8 Å beyond the outermost plane of the face of TaN", "r²SCAN": {"guest_to_neighbours_A": {"Ta": [2.47, 2.48, 2.48], "N": [3.22]}, "largest_move_of_the_host_A": 0.03, "guest_Bader_charge_e": -0.61, "guest_Hirshfeld_moment_muB": 0.59, "change_in_work_function_eV": -0.33}, "PBEsol": {"guest_Hirshfeld_moment_muB": 0.0}, "RPBE": {"guest_Hirshfeld_moment_muB": 0.0}}, "notes_on_the_results": {"doubts": ["In r²SCAN, on the faces, the cell without the guest is magnetic, which may be an artefact.", "The clean Rh parts more easily within itself, so this isn't where the joint would break, and its own atoms may also gain by staying on the other face."]}}, "structure": {"about": "The lowest form at the interface, relaxed in r²SCAN, in Å, from the guest outwards. The interface is normal to z.", "cell": [[10.749, 0.0, 0.0], [-5.375, 9.309, 0.0], [-5.375, 3.103, 24.189]], "atoms": "Ni 0.00 0.00 0.00; Ta 0.42 -0.11 2.41; Rh -1.30 0.80 -2.03; Rh 0.01 -1.56 -2.00; Rh 1.39 0.72 -2.05; Rh -2.60 0.13 0.27; Rh 1.46 2.18 0.15; Rh 1.24 -2.31 0.30; Rh -1.17 2.37 0.15; Rh 2.64 -0.13 0.24; Rh -1.37 -2.30 0.29; Ta -2.48 -0.88 2.51; Rh -2.66 -1.51 -1.97; Ta -1.77 1.99 2.50; Rh 0.11 3.10 -2.03; Rh 2.73 -1.60 -2.00; Ta -0.37 -2.99 2.53; Ta 1.18 2.83 2.49; N -1.26 0.35 3.95; Ta 3.27 0.69 2.49; Ta 2.48 -2.27 2.49; N 1.63 1.11 3.94; N 0.82 -1.77 3.96; Rh -1.31 -0.77 -4.19; Rh 1.38 -0.80 -4.20; Rh 0.04 1.55 -4.22; Rh -2.61 3.13 -1.97; Rh -1.31 -3.88 -1.93; Rh -4.00 0.79 -1.97; Rh 1.39 -3.88 -1.94; Rh 4.06 0.73 -1.97; Rh -3.86 2.44 0.34; Rh 2.77 3.07 -1.99; Rh -3.97 -2.28 0.31; Rh 0.20 4.62 0.27; Rh 4.11 -2.37 0.31; N -0.47 3.23 3.96; N -2.08 -2.51 3.99; Rh -2.66 1.56 -4.18; Rh 0.04 -3.12 -4.16; Rh 2.73 1.55 -4.19; Rh -5.34 -0.02 0.30; Rh 2.77 -4.58 0.31; Ta 0.40 -0.10 5.36; Ta -4.63 1.32 2.51; N 3.70 -1.04 3.95; Ta -3.32 -3.66 2.50; Ta -0.91 4.89 2.49; N -4.16 -0.35 3.97; N -3.35 2.51 4.00; Rh -2.63 -3.10 -4.16; Rh -4.00 -0.77 -4.16; Rh -1.30 3.87 -4.18; Rh 4.06 -0.79 -4.17; Rh 2.72 -3.13 -4.16; Rh 1.41 3.88 -4.19; Rh 5.42 -1.56 -1.98; Ta -2.50 -0.83 5.38; Ta -1.68 2.03 5.38; Rh 4.13 -3.89 -1.97; Ta 5.35 -1.54 2.50; N 2.45 3.97 3.99; Ta -3.78 4.15 2.54; Ta 1.21 2.76 5.38; Ta -0.43 -2.97 5.39; N 2.85 -3.93 3.99; Ta 2.46 -2.25 5.38; Ta 3.28 0.62 5.38; Rh 0.04 -0.01 -6.38; Rh -5.32 3.10 -1.94; Rh -2.65 -0.01 -6.36; Rh -1.30 -2.34 -6.37; Rh -1.33 2.32 -6.38; Rh 2.72 0.02 -6.36; Rh 1.38 -2.33 -6.37; Rh 1.37 2.34 -6.38; Rh -3.99 3.87 -4.15; N -1.25 0.37 6.82; Rh -5.35 1.56 -4.15; Rh -6.57 2.24 0.33; Rh -5.33 4.65 0.41; N 0.82 -1.77 6.82; N 1.63 1.09 6.82; Ta -4.57 1.32 5.39; Ta -3.33 -3.69 5.39; Ta -0.86 4.91 5.38; Rh 5.42 -3.11 -4.17; N -2.08 -2.50 6.82; N -0.44 3.23 6.82; N -6.23 1.82 3.99; N 5.75 -3.21 3.96; Ta 5.35 -1.54 5.38; Ta -3.74 4.19 5.40; N 3.71 -1.06 6.82; Rh 4.05 -2.33 -6.33; Rh -4.01 2.33 -6.36; Rh 0.03 -4.66 -6.38; Rh 4.07 2.35 -6.36; Ta -6.65 3.53 2.54; N -4.15 -0.35 6.82; N -3.32 2.51 6.83; Rh 6.79 -3.86 -1.99; N -5.40 4.67 4.01; Ta 0.41 -0.11 8.26; Rh 5.41 0.01 -6.33; Rh 2.69 -4.67 -6.36; Ta -2.48 -0.83 8.26; Ta -1.67 2.03 8.27; Rh -1.30 0.76 -8.57; Rh 0.06 -1.53 -8.58; Rh 1.37 0.82 -8.57; Rh -6.67 3.88 -4.15; Ta -0.42 -2.97 8.25; Ta 1.22 2.76 8.27; Ta 2.47 -2.25 8.26; Ta 3.30 0.62 8.26; N -2.50 5.39 6.82; Rh -2.63 -1.58 -8.53; Rh 2.72 -1.50 -8.54; Rh -0.02 3.09 -8.57; Rh -7.95 4.52 0.32; Ta -6.64 3.48 5.40; N -6.22 1.80 6.82; Rh -3.98 0.74 -8.54; Rh 4.06 0.84 -8.53; Rh -2.67 3.06 -8.57; N 5.77 -3.21 6.82; Rh 2.67 3.13 -8.57; Rh 1.36 -3.87 -8.58; Rh -1.34 -3.89 -8.58; Ta -4.56 1.32 8.26; Rh 5.39 -4.66 -6.36; Rh 6.75 -2.33 -6.33; Ta -0.85 4.90 8.26; N -1.23 0.35 9.69; N 0.84 -1.79 9.66; N -5.39 4.67 6.82; N 1.66 1.11 9.69; Ta -3.73 4.18 8.25; Ta -5.39 -1.54 8.26; Rh 5.39 -1.55 -8.46; N -2.06 -2.51 9.66; Rh 4.00 -3.90 -8.53; N -0.45 3.22 9.69; N 3.72 -1.05 9.68; N -3.33 2.50 9.66; N -4.13 -0.36 9.68; Rh -5.35 3.11 -8.59; Rh -1.27 -0.89 -10.86; Rh 1.47 -0.65 -10.87; Rh -0.01 1.56 -10.93; Ta -6.63 3.48 8.25; Ta 0.49 -0.14 11.16; Rh -2.66 1.38 -10.87; Rh 8.09 -4.65 -6.36; Rh -0.02 -3.14 -10.86; Rh 2.74 1.69 -10.86; N -2.51 5.37 9.66; Ta -2.43 -0.88 11.15; N -8.30 3.95 6.82; Rh 4.12 -0.68 -10.66; Ta -1.73 1.98 11.16; Rh 2.61 -2.98 -10.80; Rh 6.68 -3.88 -8.54; Ta -0.36 -3.00 11.13; Ta 1.22 2.84 11.16; N -6.20 1.82 9.66; Ta 3.31 0.68 11.15; Ta 2.50 -2.30 11.15; N 5.77 -3.22 9.68; N -5.38 4.66 9.64; Ta -4.60 1.32 11.15; Rh 1.31 -5.39 -10.86; Ta -0.90 4.88 11.15; Rh 5.51 1.57 -10.80; Rh 5.24 -3.05 -10.66; Ta -3.77 4.15 11.13; Ta -5.38 -1.54 11.13; Rh 6.74 -0.90 -10.66; Rh 3.88 -5.43 -10.86; Ta -8.70 5.62 8.26; N -8.28 3.97 9.66; Ta -6.63 3.53 11.13; Rh 6.54 -5.36 -10.87; Rh 7.99 -3.22 -10.80; Ta -8.67 5.66 11.15; Rh 9.45 -5.41 -10.86"}, "run_times": ["relaxations with the learned potential PET-MAD, which propose the guest's sites, 3 runs (108 to 187 atoms): 131 to 220 s each on 16 vCPUs (AMD EPYC, Intel Xeon).", "r²SCAN relaxation (108 atoms): 135 s on 8 vCPUs (AMD EPYC).", "r²SCAN relaxation, 3 runs (108 to 187 atoms): 313 to 841 s each on 16 vCPUs (AMD EPYC 9755, Intel Xeon).", "r²SCAN single point, with a search for lower electronic states, in the DFT code, 3 runs (108 to 187 atoms): 35 to 117 s each on one H200.", "r²SCAN single point, with a search for lower electronic states, in the DFT code (108 atoms): 648 s on 16 vCPUs (Intel Xeon).", "PBEsol stresses of the perfect crystal, for its lattice, in the DFT code (1 atoms): 6 s on 16 vCPUs (AMD EPYC).", "PBEsol single point, with a search for lower electronic states, in the DFT code, 2 runs (108 to 187 atoms): 314 to 4,467 s each on 16 vCPUs (AMD EPYC, Intel Xeon).", "PBEsol single point, with a search for lower electronic states, in the DFT code, 4 runs (108 to 188 atoms): 25 to 68 s each on one H100.", "RPBE stresses of the perfect crystal, for its lattice, in the DFT code (1 atoms): 5 s on 16 vCPUs (AMD EPYC).", "RPBE single point, with a search for lower electronic states, in the DFT code, 2 runs (108 to 187 atoms): 574 to 1,282 s each on 16 vCPUs (AMD EPYC).", "RPBE single point, with a search for lower electronic states, in the DFT code, 3 runs (108 to 187 atoms): 24 to 68 s each on one H200.", "r²SCAN relaxation, 2 runs (187 atoms): 17 to 68 s each on one H200.", "r²SCAN relaxation, in which at least one calculation stopped for want of memory, 7 runs: 442 to 1,915 s each on 16 vCPUs (AMD EPYC, Intel Xeon).", "r²SCAN relaxation, 11 runs (187 to 188 atoms): 559 to 2,067 s each on 32 vCPUs (AMD EPYC, Intel Xeon).", "r²SCAN single point, with a search for lower electronic states, in the DFT code, 7 runs (187 atoms): 844 to 2,239 s each on 32 vCPUs (AMD EPYC, Intel Xeon).", "PBEsol single point, with a search for lower electronic states, in the DFT code, 2 runs (187 atoms): 43 to 46 s each on one H200.", "r²SCAN relaxation, 2 runs (187 atoms): 61 to 74 s each on one H100.", "r²SCAN single point, with a search for lower electronic states, in the DFT code, 4 runs (187 to 188 atoms): 103 to 144 s each on one H100.", "RPBE single point, with a search for lower electronic states, in the DFT code, 3 runs (187 to 188 atoms): 66 to 69 s each on one H100."]}